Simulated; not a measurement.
{"material": "amorphous Al₅₅Si₃₇Ti₈ oxide", "family": "amorphous high-κ oxides", "design": {"base": "Al", "second": "Ti", "second_percent": 8, "third": "Si", "third_percent": 37, "fourth": null, "fourth_percent": 0, "nitrogen": 0}, "nominal_atomic_percent": {"Al": 20.18, "O": 63.3, "Si": 13.58, "Ti": 2.94}, "method": "One cell of this glass, which learned potentials quenched from the melt and DFT then relaxed. One cell's values scatter about the glass's. Springs kept the hot anions from pairing. So fast a quench leaves more disorder than a real glass has, and the composition may really crystallise or unmix. VASP then calculated the cells in r²SCAN+rVV10 at one k-point, without spin. A cell counts as relaxed if no force is over 0.15 eV/Å. A learned potential proposes how the ions follow a strain or a field, and directions in which it slides are pinned. That can leave one cell's modulus a fifth too high. The moduli are Voigt's averages, an upper bound. Neighbours are counted within 1.32 times the cation's usual distance to its three nearest anions, and their means are over the cations. The mean bond length averages each kind of bond's median. The formation energy is from the elements' crystals and molecules, whose runs had their own cutoff and k-meshes, with no correction. The electrons' responses are plain r²SCAN's. The spectrum is of independent electrons on a finer mesh, with the empty bands raised by HSE06's shift. Tauc's line is fitted where α is 30,000 to 100,000 per cm, and no gap is given where it ends well below the cells' lowest transitions. The index is at 633 nm, from ε∞ in a finite field, with that spectrum's dispersion.", "check_against_measurements": {"summary": "Against measurements on dense films and bulk glasses of oxides and oxynitrides, this method's mean error, and its root-mean-square error in a change, were: density 1% low and 5% (45 cases); Young's modulus 18% low and 21% (29 cases); index 1% high and 3% (34 cases); dielectric constant κ 3% low and 37% (76 cases); Tauc gap 13% low and 23% (31 cases, and 1 with no value). Over amorphous materials of all sorts, they were 1% high and 2% for 50 bond lengths, and 1% high and 13% for 53 coordination numbers. No formation energy or thermal conductivity was compared.", "properties": {"density": {"bar": "met", "least_change_taken_as_resolved": "12%"}, "Young's modulus": {"bar": "missed, with an error in a change of 21% (23% among films), against a bar of 11% and 64% for predicting no change", "least_change_taken_as_resolved": "26%"}, "refractive index": {"bar": "missed, with an error in a change of 4.1% among films, against a bar of 3.5% and 19% for predicting no change", "least_change_taken_as_resolved": "7%"}, "dielectric constant κ": {"bar": "missed, with an error in a change of 37% (45% among films), against a bar of 15% and 90% for predicting no change", "least_change_taken_as_resolved": "57%"}, "Tauc gap": {"bar": "missed, with an error in a change of 23%, against a bar of 9% and 39% for predicting no change", "least_change_taken_as_resolved": "26%"}, "mean bond length": {"bar": "missed, with an error in a change of 2.7% among films, against a bar of 2% and 22% for predicting no change", "least_change_taken_as_resolved": "4%"}, "mean coordination number": {"bar": "missed, with an error in a change of 13% (15% among films), against a bar of 10% and 69% for predicting no change", "least_change_taken_as_resolved": "17%"}}}, "atoms_in_the_cell": {"Al": 20, "O": 62, "Si": 13, "Ti": 3}, "density_g_per_cm3": 2.724, "youngs_modulus_gpa": 90.221, "mean_coordination": 4.25, "mean_bond_length_angstrom": 1.744, "formation_energy_ev_per_atom": -3.08, "bulk_modulus_gpa": 75.397, "shear_modulus_gpa": 34.686, "failures": [], "structure_from_the_learned_potential": {"cubic_cell_side_angstrom": 10.778, "positions_angstrom": {"Al": [[2.88, 3.39, 7.408], [5.978, 3.147, 8.175], [3.969, 10.183, 8.671], [0.346, 1.292, 6.319], [0.68, 2.75, 9.242], [2.882, 10.453, 0.959], [10.575, 10.489, 9.64], [2.504, 4.922, 10.012], [7.463, 1.131, 6.048], [10.76, 5.887, 10.639], [1.869, 8.206, 9.874], [2.134, 0.402, 3.679], [5.628, 5.776, 9.604], [8.397, 4.268, 9.66], [5.625, 0.714, 3.84], [3.646, 7.453, 7.346], [5.382, 4.443, 5.437], [4.711, 6.809, 4.327], [0.22, 1.007, 1.129], [1.927, 3.147, 4.727]], "O": [[6.288, 10.032, 3.231], [3.944, 7.553, 5.678], [5.768, 9.017, 0.682], [7.656, 9.008, 9.368], [2.373, 4.979, 8.167], [1.731, 0.673, 1.938], [1.8, 7.162, 7.104], [9.633, 7.849, 7.688], [0.368, 10.382, 6.681], [4.06, 2.533, 0.859], [7.834, 10.494, 6.955], [2.987, 2.686, 3.371], [7.898, 5.905, 7.278], [9.416, 1.742, 6.48], [0.653, 1.235, 10.181], [6.737, 4.418, 9.112], [8.314, 3.805, 0.493], [5.632, 1.021, 5.76], [4.091, 10.253, 2.127], [2.07, 4.524, 5.918], [3.262, 2.38, 5.965], [10.158, 2.336, 1.75], [3.383, 0.13, 7.189], [9.256, 0.535, 8.913], [0.024, 8.022, 5.259], [10.436, 7.531, 0.4], [7.347, 2.19, 7.619], [6.722, 6.804, 10.419], [1.331, 6.965, 3.261], [10.201, 8.737, 2.795], [6.832, 3.567, 5.188], [1.627, 6.489, 10.128], [1.124, 1.523, 4.757], [5.616, 10.073, 8.373], [9.509, 3.083, 8.85], [8.185, 8.531, 1.125], [5.244, 6.555, 7.956], [2.795, 2.878, 9.291], [0.801, 4.219, 10.207], [6.062, 6.123, 5.472], [9.398, 5.736, 9.386], [3.487, 0.399, 10.149], [4.813, 3.912, 7.075], [7.646, 1.326, 4.291], [4.993, 7.736, 2.919], [5.77, 2.425, 3.079], [8.327, 3.698, 3.036], [3.787, 0.416, 4.421], [0.706, 9.179, 8.943], [10.584, 5.442, 7.094], [3.327, 8.513, 8.746], [2.637, 4.769, 1.697], [10.298, 5.055, 1.548], [1.652, 9.563, 3.95], [5.209, 2.036, 9.208], [10.18, 10.21, 0.623], [0.762, 4.136, 3.81], [6.839, 8.274, 6.875], [2.125, 9.033, 0.53], [1.099, 2.449, 7.508], [4.196, 5.146, 10.227], [4.475, 4.967, 3.963]], "Si": [[3.929, 2.02, 10.128], [0.648, 8.353, 3.795], [7.223, 2.83, 3.816], [4.001, 0.921, 5.962], [9.299, 3.678, 1.728], [7.065, 8.336, 10.753], [6.538, 6.737, 6.892], [1.412, 5.576, 6.976], [5.313, 9.182, 2.262], [9.377, 6.29, 7.814], [9.773, 8.692, 1.254], [7.03, 9.515, 7.928], [8.896, 1.797, 8.033]], "Ti": [[1.119, 5.302, 2.607], [3.988, 3.634, 2.364], [0.327, 8.657, 6.929]]}}, "structure_relaxed_by_dft": {"cubic_cell_side_angstrom": 10.755, "positions_angstrom": {"Al": [[2.889, 3.388, 7.377], [5.977, 3.112, 8.12], [3.978, 10.186, 8.668], [0.376, 1.311, 6.349], [0.64, 2.757, 9.209], [2.974, 10.478, 1.007], [10.552, 10.471, 9.643], [2.507, 4.916, 9.936], [7.408, 1.056, 5.929], [10.752, 5.874, 10.611], [1.949, 8.203, 9.936], [1.975, 0.396, 3.725], [5.62, 5.729, 9.562], [8.385, 4.226, 9.605], [5.291, 0.61, 3.557], [3.645, 7.445, 7.332], [5.347, 4.415, 5.402], [4.698, 6.797, 4.303], [0.234, 1.014, 1.138], [1.908, 3.163, 4.698]], "O": [[6.335, 9.976, 3.285], [3.94, 7.538, 5.66], [5.775, 8.991, 0.655], [7.632, 8.93, 9.305], [2.403, 5.005, 8.108], [1.745, 0.648, 1.959], [1.801, 7.184, 7.071], [9.654, 7.864, 7.792], [0.495, 10.39, 6.756], [4.001, 2.548, 0.872], [7.846, 10.461, 6.921], [2.986, 2.709, 3.361], [7.898, 5.944, 7.242], [9.445, 1.704, 6.493], [0.645, 1.248, 10.163], [6.737, 4.401, 9.032], [8.276, 3.739, 0.449], [5.6, 0.949, 5.595], [4.306, 10.438, 2.122], [2.069, 4.547, 5.858], [3.251, 2.384, 5.92], [10.129, 2.326, 1.763], [3.409, 0.177, 7.196], [9.195, 0.49, 8.939], [10.661, 8.039, 5.35], [10.478, 7.499, 0.487], [7.305, 2.13, 7.532], [6.707, 6.746, 10.404], [1.239, 6.931, 3.384], [10.075, 8.69, 2.857], [6.75, 3.497, 5.132], [1.642, 6.487, 10.084], [1.073, 1.554, 4.758], [5.631, 10.101, 8.372], [9.47, 3.027, 8.813], [8.176, 8.5, 1.086], [5.234, 6.534, 7.933], [2.811, 2.905, 9.253], [0.807, 4.224, 10.16], [6.045, 6.095, 5.439], [9.381, 5.707, 9.373], [3.487, 0.424, 10.144], [4.791, 3.893, 7.053], [7.873, 1.362, 4.279], [4.947, 7.74, 2.887], [5.765, 2.306, 3.028], [8.232, 3.714, 2.986], [3.628, 0.372, 4.413], [0.766, 9.17, 9.029], [10.568, 5.46, 7.074], [3.355, 8.507, 8.733], [2.583, 4.796, 1.741], [10.231, 5.03, 1.52], [1.545, 9.528, 3.97], [5.237, 2.055, 9.228], [10.208, 10.17, 0.664], [0.708, 4.107, 3.784], [6.769, 8.278, 6.815], [2.376, 8.965, 0.624], [1.127, 2.493, 7.493], [4.193, 5.121, 10.228], [4.452, 4.974, 3.931]], "Si": [[3.928, 2.049, 10.11], [0.529, 8.317, 3.876], [7.212, 2.736, 3.783], [3.996, 0.917, 5.917], [9.234, 3.654, 1.714], [7.06, 8.282, 10.693], [6.516, 6.729, 6.854], [1.419, 5.592, 6.925], [5.408, 9.15, 2.248], [9.37, 6.303, 7.815], [9.755, 8.665, 1.287], [7.013, 9.496, 7.886], [8.839, 1.72, 7.993]], "Ti": [[1.042, 5.311, 2.614], [3.95, 3.693, 2.349], [0.359, 8.663, 6.995]]}}, "run_times": ["melt and quench on the learned potential PET-MAD-S 1.6 (with VASP's single points, to correct its pressure), 6 runs (98 to 101 atoms): 2,735 to 3,035 s each on 4 vCPUs (Intel Xeon).", "r²SCAN+rVV10 relaxation in VASP, 6 runs (98 to 101 atoms): 186 to 714 s each on 16 vCPUs (AMD EPYC, Intel Xeon).", "r²SCAN response to a field in VASP, 4 runs (98 to 101 atoms): 686 to 3,001 s each on 16 vCPUs (AMD EPYC, Intel Xeon).", "r²SCAN+rVV10 force constants in VASP, 4 runs (98 to 101 atoms): 502 to 2,577 s each on 16 vCPUs (AMD EPYC, Intel Xeon).", "r²SCAN+rVV10 elastic constants in VASP, 6 runs (98 to 101 atoms): 934 to 1,396 s each on 16 vCPUs (AMD EPYC, Intel Xeon).", "HSE06 levels in VASP, 4 runs (98 to 101 atoms): 120 to 285 s each on 16 vCPUs (AMD EPYC, Intel Xeon).", "r²SCAN optical spectrum in VASP, 4 runs (98 to 101 atoms): 298 to 675 s each on 16 vCPUs (AMD EPYC, Intel Xeon)."]}